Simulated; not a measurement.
{"formula": "Ca2AgOsO6", "space_group": "R3", "property": "orbital make-up of the electronic states", "method": {"name": "r²SCAN, with Löwdin's projections of the states", "program": "our DFT code", "known_error": "In our tests on 61 crystals, our DFT code and VASP agreed within 0.05 eV on a centre and 1 point on a share nine times in ten, but another choice of orbitals often changes a share by 10 to 60% of itself, and typically moves a centre by 0.1 eV, or by 0.3 for an early metal's d and 0.7 for a metal's p."}, "notes": ["Our DFT code projects the states on free atoms' orbitals, made orthogonal by Löwdin's method, and our own script averages over energy, so counts and shares are approximate.", "A shell's centre is the mean energy of the middle 80% of its filled states, over all its element's atoms, and its marks are the means around their 10% and 90% points. Its count includes its share of the bonds, so a formally empty shell has one too.", "What a shell has below the lowest energy that is counted, as in the 2s bands of N, O and F, is left out, so its count can be short.", "Energies are from the Fermi level, and states are counted down to −12 eV. A shell may have gaps between its marks, so its centre is a mean and needn't be a level. Weight in a distant band can pull a mark far out, and the centre too.", "Densities of states are of both spins, and are converged to about 5%, except beside narrow peaks and in dips. Those at the Fermi level are averaged over about 0.1 eV, so beside a steep edge they take in its tail.", "The rest of the states lies in shells that aren't named, such as most elements' outer s, or in no orbital, as between the atoms. Most metals' empty p shells aren't projected on, so their neighbours' counts and shares take in part of that weight.", "The empty d shell of Ca is projected on for the shares, and not for the counts.", "The d shell of Ca is wide enough to take in part of the neighbours' states, so its weight at the Fermi level can be too high.", "These states are calculated without spin–orbit coupling, which would split Os 5d.", "The remaining notes are on the crystal's structure and ground state.", "Without a U, r²SCAN can turn an insulating oxide or halide with moments into a metal.", "The magnetic orders were compared without spin–orbit coupling, which is strong on Os, and can change which is lowest.", "r²SCAN can give a metal moments that are too large, or that the real one lacks, and can choose the wrong order."], "caution": "The crystal's structure or ground state is in some doubt; see the notes after the results.", "structure": {"cell": {"a": 5.663, "c": 14.472}, "sites": [["Ag", "3a", 0, 0, 0], ["Ca", "3a", 0, 0, 0.2287], ["Ca", "3a", 0, 0, 0.7385], ["Os", "3a", 0, 0, 0.527], ["O", "9b", 0.0713, 0.3676, 0.1275], ["O", "9b", 0.0655, 0.6581, 0.2781]], "relaxed_in": "r²SCAN", "starting_structure": "a calculated one from the Alexandria database"}, "values": {"filled_shells": {"Ag 4d": {"electrons_per_atom": 9.7, "centre_eV": -2.98, "lower_mark_eV": -4.7, "upper_mark_eV": -1.3}, "Os 5d": {"electrons_per_atom": 4.9, "centre_eV": -6.19, "lower_mark_eV": -7.1, "upper_mark_eV": -1.3}, "O 2p": {"electrons_per_atom": 5.0, "centre_eV": -3.78, "lower_mark_eV": -6.7, "upper_mark_eV": -1.7}}, "states_at_the_fermi_level_per_eV_per_atom": 0.4, "mean_states_per_eV_per_atom_in_ranges_from_the_fermi_level": {"−1.5 to 0 eV": 0.33, "−0.3 to 0 eV": 0.33, "0 to 0.3 eV": 0.34, "0 to 1.5 eV": 0.33}, "shares_at_the_fermi_level_percent": {"O 2p": 44, "Os 5d": 44, "Ca 3d": 4, "Ag 4d": 3, "the rest": 6}, "states_at_the_fermi_level_per_eV_per_atom_of_its_element": {"Ag 4d": 0.13, "Ca 3d": 0.072, "Os 5d": 1.74, "O 2p": 0.29}}, "ground_state": {"method": "r²SCAN", "program": "our DFT code", "energy_above_hull_meV_per_atom": 14, "magnetic_order": "ferromagnetic"}, "notes_on_the_results": {"notes": ["Within 1.5 eV of the Fermi level the density of states, per eV and atom and averaged over about 0.1 eV, is highest (0.81) at −1.00 eV. It stays above half of that from −1.18 to −0.93 eV. Within 1.5 eV of the Fermi level it is lowest (0.000) at the upper end of that range.", "The remaining notes are on the crystal's structure and ground state.", "The crystal's relaxation moved far from the starting structure.", "The Os ions lie on a symmetry axis and, by a rough count from the net moment, may have their d level partly filled. Uniform strains that split it led to no clearly lower state, but no run started from a Jahn–Teller distortion that alternates from ion to ion. So r²SCAN could have missed a gap that needs such a distortion, or an order of the orbitals or charges."]}, "run_times": {"this_property": ["Our DFT code, r²SCAN single point with density of states, 2 runs (10 atoms, 8×8×8 k-mesh, 14×14×14 k-mesh for the density of states, spin-polarised): 1.9 to 2.6 min each on 16 vCPUs (Intel Xeon).", "Of these, the runs added for the analysis of the shells (methods run: r²SCAN) used 30 vCPU-minutes.", "Of these, the runs added for the analysis of the Fermi level (methods run: r²SCAN) used 42 vCPU-minutes.", "A calculation may also rest on runs that weren't added for it."]}}